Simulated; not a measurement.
{"formula": "NaMg(SO4)F·2H2O", "space_group": "P2_1/m", "property": "lattice thermal conductivity", "of": {"temperature_K": 600}, "method": {"name": "the phonons' Boltzmann equation with three-phonon, four-phonon and isotope scattering, and wave-like tunnelling between branches, on forces from r²SCAN", "program": "The DFT code, phono3py 4.13 and FourPhonon 1.3, with our own scripts for the force constants", "known_error": "In our tests near 300 K, some in PBEsol, crystals that were too anharmonic for this method or had imaginary modes came out at 0.3 to 4 times the measured value."}, "notes": ["An element's sites are numbered in the order in which the structure lists them.", "Wavevectors q are in the reciprocal axes of the conventional cell.", "The remaining notes are on the crystal's structure and ground state.", "The gap in r²SCAN is typically 20 to 30% too narrow, by our tests."], "caution": "Some of these results are doubtful; see the notes after them.", "structure": {"cell": {"a": 5.687, "b": 7.201, "c": 7.171, "beta": 113.2}, "sites": [["Na", "2e", 0.37, 0.25, 0.8051], ["Mg", "2a", 0, 0, 0], ["H", "4f", 0.3006, 0.5942, 0.3748], ["H", "4f", 0.4277, 0.0708, 0.3071], ["S", "2e", 0.8518, 0.25, 0.3072], ["O", "2e", 0.1123, 0.25, 0.4599], ["O", "2e", 0.6636, 0.25, 0.4077], ["O", "4f", 0.2019, 0.5825, 0.8245], ["O", "4f", 0.33, 0.5441, 0.2595], ["F", "2e", 0.118, 0.25, 0.9823]], "relaxed_in": "r²SCAN", "starting_structure": "a measured one from the Crystallography Open Database"}, "values": {"conductivity_W_per_m_K": null}, "ground_state": {"method": "r²SCAN", "program": "dft", "energy_above_hull_meV_per_atom": 0, "magnetic_order": "none"}, "notes_on_the_results": {"notes": ["The conductivity isn't settled, since the calculation gives its phonons a mean width of 26.2% of their frequencies, counting none as over 100%, which is too wide for the method, whose limit is 8%. That width may be the method's error, since the crystal has stiff bonds, with phonons up to 3622 cm⁻¹, and where such bonds swing, as in a molecular ion, this method can overstate four-phonon scattering. Without four-phonon scattering, whose calculated rates are unsure once they are so high, the mean width would be 6.3%. The fitted force constants give no imaginary phonon.", "The solution itself came to 1.59 W/(m K), as a mean over directions. That and the figures below may be far off, and count as no values. In our tests, crystals that were too anharmonic mostly came out at 0.4 to 0.9 times their measured conductivities, but CuI at 4 times. The force constants were fitted to the forces in 70 randomly displaced supercells, with Born charges found by perturbation theory with r²SCAN.", "By direction, the solution came to 1.41 W/(m K) along a, 1.87 along b and 1.61 along c, and its principal values are 1.24, 1.65 and 1.87. The lowest lies 17° from the normal to b and c.", "The heat capacity is 3.31 MJ/(m³ K). In displacements as large as classical thermal motion's, the cubic forces are 23% of the harmonic ones. The strongest bonds set that figure, which says little of a loosely held atom. Over all the modes, most of which carry little heat, the phonons' widths are on average 26.2% of their frequencies, and would be 6.3% without four-phonon scattering. Four-phonon collisions make 42% of the scattering of those that carry the heat.", "Half of the heat is carried by phonons below 66 cm⁻¹, and nine tenths below 409, in a spectrum that reaches 3622 and whose widest gap runs from 1725 to 3427. Half is carried by free paths of over 1.4 nm, in modes that hold 1.1% of the heat capacity. Half is carried by phonons that are faster than 2.7 km/s, and half by those that live longer than 0.62 ps. These medians follow whichever modes still carry the heat, so more scattering can raise them.", "By frequency, in steps of 50 cm⁻¹ from zero, the shares of the heat are 34, 25, 5, 5, 6, 3, 3, 6, 5 and 2%, with 4% above 500. By branch, counted from the lowest at each wavevector, the first 6 carry 19, 19, 17, 2, 1 and 1%, and the other 78 together 40%.", "These are the 8 modes with the largest shares of the heat on this mesh of 175 wavevectors, each with its number of equivalent wavevectors, its frequency, speed and lifetime, and their joint share: branch 3 at q = (1/7, 0, 0), ×2, 45 cm⁻¹, 5.3 km/s, 3.4 ps, 6.8%; branch 2 at q = (1/7, 0, 0), ×2, 28 cm⁻¹, 2.9 km/s, 6.6 ps, 3.9%; branch 1 at q = (0, 0, 1/5), ×2, 28 cm⁻¹, 2.7 km/s, 6.2 ps, 3.7%; branch 2 at q = (0, 0, 1/5), ×2, 30 cm⁻¹, 3.1 km/s, 4.7 ps, 3.6%; branch 3 at q = (1/7, 0, −1/5), ×2, 65 cm⁻¹, 5.3 km/s, 1.2 ps, 2.7%; branch 3 at q = (0, 1/5, 0), ×2, 56 cm⁻¹, 4.8 km/s, 1.4 ps, 2.7%; branch 2 at q = (1/7, 1/5, 0), ×4, 44 cm⁻¹, 3.3 km/s, 1.7 ps, 2.4%; branch 3 at q = (0, 0, 1/5), ×2, 53 cm⁻¹, 4.6 km/s, 1.1 ps, 1.9%. The modes nearest Γ also stand for the longer waves that the mesh misses, so their shares, and those of the lowest frequencies, depend on the mesh. The four-phonon rates are sampled at random, so the lifetime and share of a mode that is scattered mostly that way can be far off.", "It would be 30% higher without four-phonon scattering, the same with one isotope of each element, and the same by relaxation times, which treat every collision as resisting the flow. Tunnelling between modes gives 74% of it, or 1.2 W/(m K), which is left out of the shares of the heat above. Our own correction for the longest sound waves, which phono3py's mesh samples poorly, gives 4% of the conductivity. In grains of 100 nm, whose walls scatter every phonon, it is 1.56 W/(m K), or 98% as much. That includes 1.2 W/(m K) of tunnelling, which was calculated again with the walls' scattering added to the modes' widths. Of the heat in those grains, tunnelling aside, half is carried below 74 cm⁻¹ and nine tenths below 409, and the lowest three branches carry 53%. With tunnelling, the conductivity within such a grain is 1.38 W/(m K) along a, 1.86 along b and 1.58 along c. Tunnelling isn't calculated again for the mean values without four-phonon scattering and with one isotope of each element, but is held at 1.2 W/(m K).", "By the fitted force constants, the lowest optical mode at Γ is 69 cm⁻¹, with 74% of its kinetic energy on O (40% on O3 and 21% on O1) and 24% on Na; and the lowest mode of the waves that double the cell, at q = (0, 1/2, 0), is 56 cm⁻¹, with 59% of its kinetic energy on O (22% on O3 and 16% on O1), 12% on S and 11% on Mg. A mode can be low because its atoms are heavy, so these shares needn't show which atom is held most loosely.", "At 600 K its phonons are strongly damped. Heat then also shifts their frequencies, which is left out, and can change the value by a third or more. The widths and the four-phonon share may be too high, and the conductivity too low, since the crystal has stiff bonds, with phonons up to 3622 cm⁻¹, and where such bonds swing, as in a molecular ion, this method can overstate four-phonon scattering. Hydrogen's zero-point motion is large, and its effect on the force constants is left out. In our test, r²SCAN gave LiH 1.5 times its measured conductivity, and NaH 3 times a pressed pellet's.", "A separate calculation of its harmonic spectrum, by frozen waves, found no imaginary mode at its own wavevectors."]}, "run_times": {"this_property": ["Drawing of randomly displaced supercells: 4 s on 4 vCPUs (AMD EPYC).", "r²SCAN single point, 74 runs: from 6 s (84 atoms, 6 k-points) to 20 s (140 atoms, 6 k-points) on 16 vCPUs (AMD EPYC), summing to 15 min.", "r²SCAN DFPT permittivity and Born charges with their ground state (28 atoms, 40 k-points, further k-points of its own for the field's response): 13 s on 16 vCPUs (AMD EPYC).", "phono3py and FourPhonon, phonon Boltzmann transport with three-phonon scattering and randomly sampled four-phonon processes, after a fit of force constants to given forces (28 atoms, 175 three-phonon q-points): 11 min on 16 vCPUs (AMD EPYC).", "Together these used 7.0 vCPU-hours."]}}